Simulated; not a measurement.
{"formula": "Li2O", "space_group": "Fm-3m", "property": "electronic permittivity and Born charges", "method": {"name": "HSE06 perturbation theory, with the ions held, on the structure from r²SCAN", "program": "dft", "known_error": "In our tests of HSE06 on 19 crystals without moments, the electronic permittivity was typically 2% from the measured one, and at worst 35% too low."}, "notes": ["The indices and the reflectance, at normal incidence, hold well below the gap and above the vibrations, and the polarisability is by Clausius and Mossotti's relation.", "The structure's stability wasn't tested in HSE06.", "The remaining notes are on the crystal's structure and ground state.", "The gap in r²SCAN is typically 20 to 30% too narrow, by our tests."], "structure": {"cell": {"a": 4.573}, "sites": [["Li", "8c", 0.25, 0.25, 0.25], ["O", "4a", 0, 0, 0]], "relaxed_in": "r²SCAN", "starting_structure": "a measured one from the Crystallography Open Database"}, "values": {"electronic_permittivity": 2.69, "refractive_index": 1.64, "principal_refractive_indices": [1.64, 1.64, 1.64], "birefringence": 0.0, "reflectance_below_the_gap": 0.059, "electronic_polarisability_Å3_per_formula_unit": 2.06, "electronic_permittivity_tensor": [[2.69, 0, 0], [0, 2.69, 0], [0, 0, 2.69]], "born_charges_e": [{"site": "Li", "mean": 0.91}, {"site": "O", "mean": -1.82}]}, "measured": ["The measured electronic permittivity is 2.68, on a single crystal (quoted by Sony and Shukla, arXiv:0801.3308, 2008).", "The measured refractive index is 1.644, for light of 589 nm (quoted by Wikipedia).", "An index that is measured with visible or near-infrared light lies above its long-wavelength limit, and the more so the nearer the light is to the gap.", "Measured: electronic permittivity 2.68 (infrared reflectivity).", "Measured: refractive index 1.644 (antifluorite (C1), at 589 nm)."], "ground_state": {"method": "r²SCAN", "program": "dft", "energy_above_hull_meV_per_atom": 0, "magnetic_order": "none"}, "run_times": {"this_property": ["HSE06 single point (3 atoms, 5×5×5 k-mesh): 4 s on 16 vCPUs (Intel Xeon).", "HSE06 DFPT permittivity and Born charges with their ground state (3 atoms, 5×5×5 k-mesh, 6×6×6 k-mesh for the field's response in a reduced basis, 4×4×4 k-mesh for the exact exchange in that response): 15 s on 16 vCPUs (Intel Xeon).", "Together these used 5.1 vCPU-minutes."]}}